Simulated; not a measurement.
{"formula": "SrCaAu2", "space_group": "P4/mmm", "property": "Mössbauer parameters", "of": {"nucleus": "197Au"}, "method": {"name": "r²SCAN", "program": "dft", "known_error": "Those of linear gold(I) were 11 to 38% too small, and those of square-planar gold(III) up to 1.9 mm/s off, most of all where the measured one is near zero."}, "notes": ["Spin–orbit coupling is left out, which can move the gradients at and beside Au. In our tests it moved some heavy elements' by next to nothing, and Bi's in Bi₂Se₃ by over half.", "The line was fitted to shifts from −1.47 to +2.45 mm/s, so one outside that range may be further off."], "structure": {"cell": {"a": 3.719, "c": 7.368}, "sites": [["Sr", "1a", 0, 0, 0], ["Ca", "1b", 0, 0, 0.5], ["Au", "2h", 0.5, 0.5, 0.2753]], "relaxed_in": "r²SCAN", "starting_structure": "a calculated one from the Alexandria database"}, "values": {"sites": {"Au": {"isomer_shift_mm_per_s": null, "quadrupole_splitting_mm_per_s": -0.21, "Vzz_1e21_V_per_m2": -2.02, "asymmetry": 0, "Vzz_axis": "along c (towards a neighbouring Au)"}}}, "ground_state": {"method": "r²SCAN", "program": "dft", "energy_above_hull_meV_per_atom": 51, "magnetic_order": "none"}, "notes_on_the_results": {"notes": ["The parameters are for atoms at rest. Velocities are for the γ ray of 77.3 keV. The splitting has the sign of eQVzz, for the ground level's tabulated quadrupole moment Q of +547 mb (Stone, IAEA, INDC(NDS)-0833, 2021).", "At Au the isomer shift comes out as +6.63 mm/s.", "At Au, a coarser mesh of k-points changes the quadrupole splitting by 0.02 mm/s.", "By Löwdin's projections in the DFT code, Au's d orbitals hold 9.71 electrons, and dxy + dx²−y² − (dxz + dyz)/2 − dz² is 0.00, with z along the axis of Vzz. These counts move charge from anions to cations, so they compare only between sites with like neighbours, and to about 0.03 electron. A positive imbalance makes Vzz more positive, but uneven p orbitals, which aren't counted, often outweigh it.", "The isomer shift is against a source in Pt, from the density at the nucleus by a straight line that is fitted to the measured shifts of 12 sites. It misses those by nearly a fifth of their range, so the shift isn't given as a value.", "The remaining notes are on the crystal's structure and ground state.", "Another structure of this formula, one from Alexandria in space group Amm2, lies 32 meV per atom below the crystal."]}, "run_times": {"this_property": ["r²SCAN single point with electric field gradients (4 atoms, 9,702 k-points): 1.8 min on 4 vCPUs (Intel Xeon).", "r²SCAN single point with electric field gradients on a coarser k-mesh as a check (4 atoms, 3,872 k-points): 66 s on 4 vCPUs (Intel Xeon).", "r²SCAN single point (4 atoms, 2,028 k-points): 13 s on 4 vCPUs (AMD EPYC).", "Together these used 12 vCPU-minutes."]}}